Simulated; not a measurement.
{"formula": "Al2O3", "space_group": "R-3c", "property": "a dopant's or impurity's charge states, levels and formation energy", "of": {"defect": "Er on Al's site"}, "series": ["Guests on Al's site in Al2O3 (R-3c)", "Er on Al's site in different crystals"], "results": {"r²SCAN": {"method": {"name": "r²SCAN supercell at one k-point, searched from several starting structures in PBEsol, corrected for its size, and set against HSE06's band edges, with the energies of the states that are stable or nearly so from a larger supercell of 190 atoms, with the 4f electrons of Er held in the core, as many as Er³⁺ has", "program": "VASP 6.6.1 for the supercells and the alignment of the band edges, and our DFT code for the host's permittivities, gap in HSE06 and competing phases, with our own scripts for the search, the relaxations and the size correction", "known_error": "As it's run here, against 16 measured levels of s and p elements on a site (12 in Si or Ge), this method was 0.09 eV off on average, or 7% of the gap (34% at worst), where guessing mid-gap is 31% off. That passed our mark. It gave no value for 2 more. The tests of the method as it's run here weren't blind: the calculation, and our rules for which values count, were refined after results on those cases had been seen, though nothing was fitted to them. Any level at which the 4f shell of Er gains or loses an electron is missing, and so is any charge that needs one. Localised holes have come out as much as 0.8 eV too deep, which for Zn in Ga₂O₃ was 108% of the measured depth. Formation energies were checked only for 8 interstitial 3d metals in Si, and were 0.43 eV (16%) from measured ones on average, and mostly too low.", "formation_energies": "They are VASP's, all raised by 0.42 eV, which is our DFT code's difference from it on single points at a charge of 0, each with its own elements. That is because VASP's PAW files here are lighter. The codes' difference can change with the guest's valence and bonds, so at another charge most of that shift may not apply."}, "values": {"host_band_gap_in_HSE06_eV": 8.11, "stable_charges": [1, 0], "transition_levels": [{"charges": "+1/0", "rests_on": "the carrier's orbital in the distorted cell without it, which avoids self-interaction", "above_valence_band_eV": 1.16, "below_conduction_band_eV": 6.95, "kind": "hole localised at the defect"}], "formation_energy_with_fermi_level_at_valence_band_top_eV": {"+1": 1.66, "0": 2.83, "-1": 11.36, "-2": 19.54}, "formation_energy_with_fermi_level_in_mid_gap_eV": 2.83, "growth_for_these_energies": {"favours_the_defect": "most", "chemical_potentials_from_elements_at_0_K_eV": {"Er": -8.33, "Al": -6.62}, "in_equilibrium_with": ["solid Er₃Al₅O₁₂ from the Materials Project"]}, "unpaired_electrons_outside_4f_shells": {"+1": 1, "0": 0}, "capture_of_a_carrier": {"charge_before": 1, "captures": "electron", "zero_phonon_line_eV": 6.95, "relaxation_energy_eV": 1.65, "mean_phonon_energy_meV": 82, "huang_rhys_factor": 20.1, "classical_barrier_to_nonradiative_capture_eV": 4.25, "emission_peak_if_radiative_eV": 5.3, "emission_width_at_300_K_eV": 0.9}}, "bader_charges": {"method": "Bader's partition of r²SCAN's density in our DFT code, on VASP's structures and spins, in units of e. They are usually much smaller than formal charges.", "by_the_cell's_charge": {"0": {"guest": 2.14, "atom_that_it_replaces": 2.6, "nearest_neighbours": [{"element": "O", "count": 6, "mean_charge": -1.66, "in_the_perfect_crystal": -1.73}]}}}, "second_code": {"method": "Our DFT code repeated the stable states in r²SCAN as single points on VASP's structures and spins, with its own PAW files and its own energies of the elements. It then searched each for a lower electronic state, with the spin free and the atoms held. The structures, the band edges, any change in a larger supercell and any hydrogen-like estimate are taken from the first calculation, so those aren't checked. For a localised carrier only the closed shell at its structure was repeated, since its energy is taken from that.", "levels_above_valence_band": {"(+1/0)": {"VASP_eV": 1.16, "dft_eV": 1.18, "difference_as_percent_of_the_gap": 0.2}}, "formation_energy_from_the_elements_in_mid_gap": {"VASP_eV": 0.69, "dft_eV": 1.11, "difference_as_percent": 60.5}, "search_by_charge": {"0": "It found no state more than 0.05 eV lower."}}}, "HSE06": {"method": {"name": "HSE06 supercell at one k-point, with the atoms relaxed from where r²SCAN left them after a search in PBEsol, and corrected for its size, with r²SCAN's changes of energy in a larger supercell of 190 atoms, with the 4f electrons of Er held in the core, as many as Er³⁺ has", "program": "Our DFT code, after the semilocal runs in VASP 6.6.1, with our own scripts for the search, the relaxations and the size correction", "known_error": "As it's run here, against 18 measured levels of s and p elements on a site (13 in Si or Ge), this method was 0.08 eV off on average, or 9% of the gap (36% at worst), and mostly too high, where guessing mid-gap is 32% off. That passed our mark. The tests of the method as it's run here weren't blind: the calculation, and our rules for which values count, were refined after results on those cases had been seen, though nothing was fitted to them. Any level at which the 4f shell of Er gains or loses an electron is missing, and so is any charge that needs one. It usually binds a localised hole less deeply than the study in r²SCAN does."}, "values": {"host_band_gap_eV": 8.12, "stable_charges": [1, 0], "transition_levels": [{"charges": "+1/0", "above_valence_band_eV": 0.38, "below_conduction_band_eV": 7.74}], "capture_of_a_carrier": {"charge_before": 1, "captures": "electron", "zero_phonon_line_eV": 7.74, "relaxation_energy_eV": 1.64, "mean_phonon_energy_meV": 81, "huang_rhys_factor": 20.3, "classical_barrier_to_nonradiative_capture_eV": 5.64, "emission_peak_if_radiative_eV": 6.09, "emission_width_at_300_K_eV": 0.9}}}, "DD-RSH-CAM": {"method": {"name": "DD-RSH-CAM supercell at one k-point, with the atoms relaxed from where r²SCAN left them after a search in PBEsol, and corrected for its size, with r²SCAN's changes of energy in a larger supercell of 190 atoms, with the 4f electrons of Er held in the core, as many as Er³⁺ has", "program": "Our DFT code, after the semilocal runs in VASP 6.6.1, with our own scripts for the search, the relaxations and the size correction", "known_error": "As it's run here, against 16 measured levels of s and p elements on a site (13 in Si or Ge), this method was 0.10 eV off on average, or 10% of the gap (42% at worst), and mostly too high, where guessing mid-gap is 31% off. That passed our mark. It gave no value for 2 more. The tests of the method as it's run here weren't blind: the calculation, and our rules for which values count, were refined after results on those cases had been seen, though nothing was fitted to them. Any level at which the 4f shell of Er gains or loses an electron is missing, and so is any charge that needs one. Localised holes have come out over 1 eV too deep, which for Li in MgO is over 150% of the measured depth."}, "values": {"host_band_gap_eV": 9.99, "stable_charges": [1, 0, -2], "further_charges_may_be_stable": true, "transition_levels": [{"charges": "+1/0", "above_valence_band_eV": 1.76, "below_conduction_band_eV": 8.23}, {"charges": "0/-2", "above_valence_band_eV": 9.5, "below_conduction_band_eV": 0.49}], "capture_of_a_carrier": {"charge_before": 1, "captures": "electron", "zero_phonon_line_eV": 8.23, "relaxation_energy_eV": 1.92, "mean_phonon_energy_meV": 76, "huang_rhys_factor": 25.4, "classical_barrier_to_nonradiative_capture_eV": 5.19, "emission_peak_if_radiative_eV": 6.31, "emission_width_at_300_K_eV": 0.95}}}}, "agreement": "The functionals r²SCAN, HSE06 and DD-RSH-CAM agree that this defect can turn positive (a donor level), but not on whether it can also turn negative (an acceptor level): in r²SCAN and HSE06 it is stable at a charge of +1 and 0; in DD-RSH-CAM at +1, 0 and −2. A level counts here however deep it is, and needn't dope the crystal. Further charges may be stable in DD-RSH-CAM. The one level that can be compared is (+1/0): r²SCAN, HSE06 and DD-RSH-CAM put it 14%, 5% and 18% of the way up their gaps, and differ by 13% of the gap. These results aren't independent: the hybrids start from r²SCAN's structures and spins, or from each other's, and try no other charge, and r²SCAN takes HSE06's band edges.", "formation_energy_from_the_elements_in_mid_gap": {"about": "The guest comes from its element at 0 K, and any atom that it replaces returns to its own, so no compound limits their chemical potentials. The Fermi level is in the middle of HSE06's gap, and each method has its own lowest charge there. The elements have r²SCAN's structures and magnetic orders in each method, but for weak moments and moves worth under 0.05 eV, and any change that r²SCAN found in a larger supercell is added in each. Unless it's noted otherwise, the r²SCAN and rev-vdW-DF2 values are VASP's, shifted by our DFT code's difference from it on single points in r²SCAN. The HSE06 value comes from the same code and supercells as its levels, with no dispersion forces. The rev-vdW-DF2 value comes from single points in VASP on r²SCAN's structures and spins, at each charge within 0.5 eV of the lowest in r²SCAN. HSE06's and rev-vdW-DF2's formation energies haven't been checked against measurements. The shift of VASP's values is 0.42 eV upwards. The 4f electrons of Er are held in the core, in the metal too, which may move all these values alike by some tenths of an eV.", "r²SCAN": {"program": "VASP, shifted towards our DFT code", "charge": 0, "energy_eV": 1.11}, "HSE06": {"program": "our DFT code", "charge": 0, "energy_eV": 1.15, "by_charge_with_fermi_level_at_valence_band_top_eV": {"+1": 0.77, "0": 1.15}}, "rev-vdW-DF2": {"program": "VASP, shifted towards our DFT code", "charge": 0, "energy_eV": 1.39}, "agreement": {"on_the_sign": "they agree", "spread_eV": 0.28, "spread_as_percent_of_the_mean_size": 23}}, "explaining_quantities": {"about": "These are for the first supercell, and the charges that came out stable, except those whose energy is only an estimate. Each functional relaxes from the last one's structure, and stops once it's predicted to gain under 8 meV more (16 in r²SCAN, after its first step), so distances may be a few hundredths of an Å off its own minimum, or still the last one's. One k-point can split bonds that should be equal, by as much as 6% for a soft centre in a narrow gap, and so a splitting of that size doesn't show a real distortion. A guest's move off its site may be false too. Orbitals are Kohn–Sham ones at the supercell's one k-point, which misses the band edges, and count from that functional's own valence-band top with no correction for the cell's charge, so they aren't transition levels. The nearest atoms needn't all be bonded.", "host_band_edges_on_r²SCAN's_structure_with_the_mean_potentials_aligned": {"r²SCAN": {"valence_band_top_eV": 0.0, "conduction_band_bottom_eV": 7.15}, "HSE06": {"valence_band_top_eV": -0.88, "conduction_band_bottom_eV": 7.23}}, "host_static_permittivity_in_r²SCAN_principal_values": [9.4, 9.4, 11.4], "r²SCAN": {"moments_and_shares": "within VASP's atomic spheres", "nearest_atoms_of_the_replaced_atom_Å": {"O": [1.86, 1.86, 1.86, 1.97, 1.97, 1.97]}, "by_charge": {"+1": {"nearest_atoms_Å": {"O": [2.05, 2.05, 2.12, 2.25, 2.25, 2.29]}, "guest_off_its_site_Å": 0.32, "largest_move_of_a_host_atom_Å": 0.45, "percent_of_the_trapped_carrier_on_the_guest": 9}, "0": {"no_atom_moved_in_this_functional": true, "nearest_atoms_Å": {"O": [2.04, 2.04, 2.04, 2.25, 2.25, 2.25]}, "guest_off_its_site_Å": 0.28, "largest_move_of_a_host_atom_Å": 0.31, "the_cell's_moment_μB": 0, "highest_filled_orbital": {"eV": 0.15, "percent_on_the_guest": 10}, "lowest_empty_orbital": {"eV": 8.02, "percent_on_the_guest": 27}}}}, "HSE06": {"moments_and_shares": "Hirshfeld's and Voronoi's, in our DFT code", "nearest_atoms_of_the_replaced_atom_Å": {"O": [1.86, 1.86, 1.86, 1.97, 1.97, 1.97]}, "by_charge": {"+1": {"nearest_atoms_Å": {"O": [2.06, 2.06, 2.13, 2.27, 2.27, 2.3]}, "guest_off_its_site_Å": 0.33, "largest_move_of_a_host_atom_Å": 0.47, "the_cell's_moment_μB": 1, "moment_on_the_guest_μB": 0.02, "highest_filled_orbital": {"eV": 0.01, "percent_on_the_guest": 2}, "lowest_empty_orbital": {"eV": 1.81, "percent_on_the_guest": 2}}, "0": {"nearest_atoms_Å": {"O": [2.05, 2.05, 2.05, 2.28, 2.28, 2.28]}, "guest_off_its_site_Å": 0.3, "largest_move_of_a_host_atom_Å": 0.32, "the_cell's_moment_μB": 0, "highest_filled_orbital": {"eV": 0.1, "percent_on_the_guest": 2}, "lowest_empty_orbital": {"eV": 9.02, "percent_on_the_guest": 10}}}}, "DD-RSH-CAM": {"moments_and_shares": "Hirshfeld's and Voronoi's, in our DFT code", "nearest_atoms_of_the_replaced_atom_Å": {"O": [1.86, 1.86, 1.86, 1.97, 1.97, 1.97]}, "by_charge": {"+2": {"is_settled": false, "nearest_atoms_Å": {"O": [2.01, 2.06, 2.09, 2.23, 2.29, 2.41]}, "guest_off_its_site_Å": 0.49, "largest_move_of_a_host_atom_Å": 0.95, "the_cell's_moment_μB": 0, "highest_filled_orbital": {"eV": -0.01, "percent_on_the_guest": 2}, "lowest_empty_orbital": {"eV": 8.22, "percent_on_the_guest": 3}}, "+1": {"nearest_atoms_Å": {"O": [2.07, 2.07, 2.13, 2.27, 2.27, 2.32]}, "guest_off_its_site_Å": 0.34, "largest_move_of_a_host_atom_Å": 0.48, "the_cell's_moment_μB": 1, "moment_on_the_guest_μB": 0.01, "highest_filled_orbital": {"eV": 0.02, "percent_on_the_guest": 2}, "lowest_empty_orbital": {"eV": 4.72, "percent_on_the_guest": 1}}, "0": {"nearest_atoms_Å": {"O": [2.06, 2.06, 2.06, 2.29, 2.29, 2.28]}, "guest_off_its_site_Å": 0.3, "largest_move_of_a_host_atom_Å": 0.32, "the_cell's_moment_μB": 0, "highest_filled_orbital": {"eV": 0.06, "percent_on_the_guest": 2}, "lowest_empty_orbital": {"eV": 11.0, "percent_on_the_guest": 7}}, "-2": {"nearest_atoms_Å": {"O": [2.11, 2.11, 2.11, 2.29, 2.29, 2.29]}, "guest_off_its_site_Å": 0.26, "largest_move_of_a_host_atom_Å": 0.86, "the_cell's_moment_μB": 0, "highest_filled_orbital": {"eV": 6.66, "percent_on_the_guest": 21}, "lowest_empty_orbital": {"eV": 10.98, "percent_on_the_guest": 5}}}}}, "structure": {"host": {"relaxed_in": "r²SCAN", "relaxed_by": "our DFT code", "cell": {"a": 4.759, "c": 12.996}, "sites": [["Al", "12c", 0, 0, 0.1481], ["O", "18e", 0.3064, 0, 0.25]], "starting_structure": "a measured one from the Crystallography Open Database"}, "defect_in_r²SCAN": {"supercell_vectors_Å": [[-4.759, -8.244, 0.0], [-9.519, 0.0, 0.0], [-4.759, -2.748, -8.664]], "the_16_nearest_atoms_from_the_guest_by_charge_Å": {"+1": [["O", -1.97, 0.05, -0.55], ["O", 0.83, -1.79, -0.56], ["O", 1.18, 1.66, -0.58], ["O", -0.82, 1.24, 1.68], ["O", 1.49, -0.01, 1.69], ["O", -0.76, -1.38, 1.66], ["Al", 2.41, 1.35, 0.9], ["Al", -0.04, -0.05, 2.92], ["Al", -2.48, 1.32, 0.82], ["Al", -0.02, -2.85, 0.81], ["O", -0.72, 1.38, -2.59], ["O", 1.56, -0.2, -2.64], ["O", -1.65, 2.55, -0.52], ["O", 3.04, 0.07, -0.54], ["O", -0.95, -1.42, -2.63], ["Al", -0.03, 2.8, -1.43]], "0": [["O", -1.95, 0.11, -0.59], ["O", 1.07, 1.64, -0.59], ["O", 0.89, -1.74, -0.59], ["O", -0.72, -1.34, 1.66], ["O", 1.52, 0.05, 1.66], ["O", -0.8, 1.29, 1.66], ["Al", 0.0, 0.0, 2.89], ["Al", 0.02, -2.81, 0.79], ["Al", -2.44, 1.39, 0.79], ["Al", 2.42, 1.43, 0.79], ["O", -0.9, -1.35, -2.66], ["O", 1.62, -0.1, -2.66], ["O", -0.72, 1.46, -2.66], ["O", -1.44, -2.73, -0.55], ["O", 3.08, 0.12, -0.55], ["O", -1.64, 2.62, -0.55]]}}}, "notes": {"on all the methods": ["Charges from +2 to −2 were calculated, in a supercell of 80 atoms whose images lie 9.5 Å apart. There, at one mean-value k-point, away from Γ, VASP relaxed 38 defect structures with PBEsol, and then, with r²SCAN, the best at each charge that the defect held. A relaxation stops, often at its first step in the second functional, once it is predicted to gain under 4 meV more in the first or 8 meV in the second (16 after its first step), and that gain is counted. One that runs out of steps may have up to 50 meV left. The size correction (after Kumagai and Oba) uses a static permittivity of 9.4 to 11.4 by axis. Of the structures in PBEsol, 12 began from random distortions, at charges of 0, −1 and −2. Where PBEsol left other forms near the best there, the lowest few were relaxed in r²SCAN too. That stage found no clearly lower state that is counted.", "The 4f electrons of Er are held in the core, so any band edge, level or trapping that they would bring is left out.", "An electron that might trap itself beside it wasn't sought.", "Only the nearest neighbours are listed, so longer bonds may be left out.", "Every value leaves out spin–orbit coupling, which in r²SCAN hardly changes the host's gap.", "The host was relaxed with its symmetry kept. On a coarser k-mesh that both codes took, VASP's gap with the supercell's PAW files differs from our DFT code's in HSE06 by −0.025 eV (−0.3%), and in DD-RSH-CAM by −0.117 eV (−1.2%). The conduction-band bottom is set by our DFT code's gap, so depths below it from VASP's cells would change by as much against VASP's own.", "DD-RSH-CAM's share of exact exchange comes from the electronic permittivity in r²SCAN, and wasn't made self-consistent. Fitted to the screening in the random-phase approximation on r²SCAN's bands, its inverse range is 1.56 Å⁻¹.", "The search can still miss a lower structure. In 91 settled defects of a random sample, twelve further random starting structures at each charge that they held lowered the least energy at some Fermi level by over 0.1 eV in 11, in r²SCAN's first supercell. The median of those falls was 0.4 eV (17% of the gap), and the largest 1.9 eV. Counting unstable charges too, 27 of 424 states fell by over 0.1 eV. This record's values include no such further random structures.", "To scale any error here, 0.1 eV is 1.2% of this crystal's gap in HSE06. The tests and other runs of ours that the methods' notes cite mostly used earlier builds of the programs."], "on r²SCAN": ["Aligned by the mean electrostatic potential, HSE06's valence-band top lies 0.88 eV below r²SCAN's, and its conduction-band bottom 0.07 eV above r²SCAN's, whose gap is 7.15 eV with the supercell's settings. Unless it is said below, a deep level stays put while those edges move, so its depth changes by that edge's shift.", "With r²SCAN, VASP also relaxed the states that are stable or nearly so in a larger supercell, of 190 atoms whose images lie 12.7 Å apart, and corrected them likewise. That changed their energies by +0.05 eV at +1 with the hole trapped and −0.08 eV at 0. The results include those changes, while the structures are the first cell's. Any other charge takes the change of the nearest one that was repeated without a trapped carrier. Counting from the valence-band top, the first cell alone gave (+1/0) at 1.29 eV. A still larger cell might move (+1/0) by up to as much again, either way.", "At the level (+1/0) the hole is localised on a pair of O that were 2.35 Å apart. Its energy is taken from the orbital that it empties, in the distorted cell with that orbital filled, since r²SCAN would spread it out, and moves with the valence-band top from r²SCAN to HSE06. No negative state was found to be stable in the gap (though the crossing (0/−1) lies only 0.43 eV inside the conduction band).", "At a charge of 0, it has 6 O at 2.04 to 2.25 Å, where Al had 6 O at 1.86 to 1.97 Å, and lies 0.3 Å off the site. At a charge of +1 the defect has the localised hole. It is shared by two O, which close from 2.35 to 2.18 Å and hold 55% and 24% of its orbital.", "At a charge of −2 it or the atoms near it can rearrange, but the best such structure that was found misses being stable by 0.49 eV where it comes nearest: it has 6 O at 2.09 to 2.29 Å, where Al had 6 O at 1.86 to 1.97 Å, and lies 0.3 Å off the site, and one Al atom has moved 0.8 Å towards the defect's site.", "At a charge of +1 the defect can capture an electron from the conduction-band bottom, which frees 6.95 eV. The atoms then move, by 1.8 amu^½ Å in mass-weighted distance, and give 1.65 eV to phonons, so the emission peaks at 5.30 eV. That relaxation includes its change of +0.07 eV from the first supercell to the larger one in r²SCAN, since that cell changed the two charges' energies unequally. Of the first supercell's 1.58 eV, 0.48 eV is the correction for the cell's size, mostly for the ions' polarisation beyond it. The motion and its forces are only those within the cell. By the forces that set off that motion, the phonons' mean energy is 82 meV, and so the Huang–Rhys factor is 20. That makes the band 0.87 eV wide at half its height in the cold, and 0.90 eV at 300 K. The two states' parabolas cross 4.2 eV up, which is the classical barrier to capture without light. Any error in HSE06's gap passes into these energies. Stiff modes rule the phonons' mean energy, so the Huang–Rhys factor is a lower bound. This isn't the light of a transition within Er's own d or f shells, which wasn't calculated. In our tests of an earlier version of this method in GaN, emission peaks were 0.15 to 0.9 eV too low, or 4 to 26% of its gap.", "By this method a hole also traps itself in the perfect crystal, by 0.80 eV, so no more than the rest of its depth binds it to the defect.", "With the Fermi level at the valence-band top, the formation energy is 2.94 eV at a charge of +2. By these runs that charge is never stable, and in a larger cell the defect may not keep it.", "O₂ is taken as no richer than at 1000 K and 1 bar, and all else is at 0 K.", "HSE06 often makes so wide a gap too narrow, by a few tenths of an eV or, in the widest, by over 2 eV, so levels may lie further from one edge or both than is given, and one just inside the true gap may be missed. The edges' error also passes into the formation energies of charged states, and of those with a shallow or localised carrier.", "The chemical potentials rest on energies at 0 K in r²SCAN, by our DFT code, of the elements, the host and any competing phases, each relaxed within its symmetry and searched for lower magnetic states in small cells. Those phases were picked from lists of known and predicted crystals by earlier calculations and learned potentials' estimates, so one may have been missed. Unmeasured cells that seem to be only the host with a little of the guest weren't counted.", "The formation energy depends only on the difference between the two chemical potentials, and other pairs may give the same.", "In our DFT code's runs too the 4f electrons of Er were held in the core, which can put a potential that is counted from the metal some tenths of an eV off."], "on HSE06": ["Our DFT code then relaxed the perfect cell and six of the defect's structures in HSE06, on the same lattice. The perfect cell's atoms hardly moved. The valence-band top and the gap of 8.12 eV are HSE06's by our DFT code for the crystal's own cell, whose atoms were relaxed likewise, but on a k-mesh and with its symmetry kept. That widened the gap by 0.01 eV.", "At each structure's end our DFT code searched for a lower electronic state, with the net spin free. The atoms were held in that search, so it can miss a state that is lower only once they have moved. For the states that count it found none more than 0.03 eV lower.", "With r²SCAN, VASP also relaxed the states that are stable or nearly so in a larger supercell, of 190 atoms whose images lie 12.7 Å apart, and corrected them likewise. That changed their energies by +0.05 eV at +1 and −0.08 eV at 0. HSE06 wasn't run in that cell, and its energies at those charges are given the same changes. A still larger cell might move a level by up to as much again, either way. Any other charge takes the change of the nearest one that was repeated without a trapped carrier. Where its own hole is spread and not trapped, that state takes the change of the one without it.", "As the Fermi level rises through the gap, the defect's charge goes from +1 to 0. (+1/0) lies 0.38 eV above the valence-band top and 7.74 eV below the conduction-band bottom. No negative state was found to be stable in the gap (though the crossing (0/−2) lies only 0.03 eV inside the conduction band).", "Counting from the valence-band top, the study from r²SCAN's energies, in HSE06's gap of 8.11 eV on r²SCAN's structure, has (+1/0) at 1.16 eV. That study's energy at a charge of +1 isn't plain r²SCAN's, whose self-interaction tends to spread a carrier. The trapped hole's energy is taken from its orbital, as calculated in the same structure without that carrier.", "At a charge of 0, it has 6 O at 2.05 to 2.28 Å, where Al had 6 O at 1.86 to 1.97 Å, and lies 0.3 Å off the site. At a charge of +1, with one unpaired electron and 81% of the atoms' spin on two O, it has 6 O at 2.06 to 2.30 Å, where Al had 6 O at 1.86 to 1.97 Å, and lies 0.3 Å off the site.", "At a charge of −2 it can rearrange, but the best such structure that was found misses being stable by 0.05 eV where it comes nearest: it has 6 O at 2.10 to 2.30 Å, where Al had 6 O at 1.86 to 1.97 Å, and lies 0.3 Å off the site, and one Al atom has moved 0.8 Å towards the defect's site.", "The defect's own relaxation in HSE06 gained 0.06 eV at +2, 0.01 eV at +1, 0.02 eV at 0, 0.01 eV at −1 and 0.01 eV at −2. With self-interaction taken out, the study in r²SCAN traps a hole 1.16 eV from the valence-band top, at a charge of +1. Methods can differ by half an eV or more on such a carrier, even on one structure.", "At a charge of +1 the defect can capture an electron from the conduction-band bottom, which frees 7.74 eV. The atoms then move, by 1.9 amu^½ Å in mass-weighted distance, and give 1.64 eV to phonons, so the emission peaks at 6.09 eV. That relaxation includes its change of +0.07 eV from the first supercell to the larger one in r²SCAN, since that cell changed the two charges' energies unequally. Of the first supercell's 1.57 eV, 0.44 eV is the correction for the cell's size, mostly for the ions' polarisation beyond it. The motion and its forces are only those within the cell. By the forces that set off that motion, the phonons' mean energy is 81 meV, and so the Huang–Rhys factor is 20. That makes the band 0.86 eV wide at half its height in the cold, and 0.90 eV at 300 K. The two states' parabolas cross 5.6 eV up, which is the classical barrier to capture without light. Any error in HSE06's gap passes into these energies. Stiff modes rule the phonons' mean energy, so the Huang–Rhys factor is a lower bound. This isn't the light of a transition within Er's own d or f shells, which wasn't calculated. This hybrid's light, as it's calculated here, wasn't checked against measurement.", "HSE06 often makes so wide a gap too narrow, by a few tenths of an eV or, in the widest, by over 2 eV, so levels may lie further from one edge or both than is given, and one just inside the true gap may be missed.", "The search can miss holes that are trapped on separate anions, and the hybrid was given a further start for them only where its notes say so, on one choice of atoms. So a state with several holes may lie lower than any here, by some tenths of an eV or more, which would move or add levels on the valence band's side."], "on DD-RSH-CAM": ["Our DFT code then relaxed the perfect cell and six of the defect's structures in DD-RSH-CAM, on the same lattice. The perfect cell's atoms hardly moved. The valence-band top and the gap of 9.99 eV are DD-RSH-CAM's by our DFT code for the crystal's own cell, whose atoms were relaxed likewise, but on a k-mesh and with its symmetry kept. That widened the gap by 0.01 eV. DD-RSH-CAM's share of exact exchange falls from 100% at short range to 32% at long range, which is the inverse of the crystal's electronic permittivity, and is half way between at 0.3 Å.", "At a charge of +2, some of the holes are in a bond between the host's own O atoms. In DD-RSH-CAM the lowest such bond that we found in the perfect crystal, calculated likewise, has its own level (+2/0) 1.26 eV above the valence-band top. The defect's state in DD-RSH-CAM lies 0.10 eV higher than it would with such holes in such bonds far away (by that bond's energy in the first supercell), so they are taken as the host's, and that method counts no charge from +2 up. Whether a charge more positive than +1 is stable isn't known.", "At each structure's end our DFT code searched for a lower electronic state, with the net spin free. The atoms were held in that search, so it can miss a state that is lower only once they have moved. For the states that count it found none more than 0.03 eV lower.", "With r²SCAN, VASP also relaxed the states that are stable or nearly so in a larger supercell, of 190 atoms whose images lie 12.7 Å apart, and corrected them likewise. That changed their energies by +0.05 eV at +1 and −0.08 eV at 0. DD-RSH-CAM wasn't run in that cell, and its energies at those charges are given the same changes. A still larger cell might move a level by up to as much again, either way. Any other charge takes the change of the nearest one that was repeated without a trapped carrier. Where its own hole is spread and not trapped, that state takes the change of the one without it.", "As the Fermi level rises through the gap, the defect's charge seems to go from +2 to +1, then 0, then −2. (+2/+1) isn't settled, and came out 0.73 eV above the valence-band top and 9.26 eV below the conduction-band bottom. (+1/0) lies 1.76 eV above the valence-band top and 8.23 eV below the conduction-band bottom. (0/−2) lies 9.50 eV above the valence-band top and 0.49 eV below the conduction-band bottom. It takes more than one electron at once (negative U), and there the charge −1 lies 0.30 eV higher.", "Counting from the valence-band top, the study from r²SCAN's energies, in HSE06's gap of 8.1 eV, has (+1/0) at 1.16 eV. That puts (+1/0) 6.95 eV below HSE06's conduction-band bottom. That study's energy at a charge of +1 isn't plain r²SCAN's, whose self-interaction tends to spread a carrier. The trapped hole's energy is taken from its orbital, as calculated in the same structure without that carrier.", "At a charge of 0, it has 6 O at 2.06 to 2.29 Å, where Al had 6 O at 1.86 to 1.97 Å, and lies 0.3 Å off the site. At a charge of +1, with one unpaired electron and 74% of the atoms' spin on one O, it has 6 O at 2.07 to 2.32 Å, where Al had 6 O at 1.86 to 1.97 Å, and lies 0.3 Å off the site. At a charge of +2, it has 6 O at 2.01 to 2.41 Å, where Al had 6 O at 1.86 to 1.97 Å, and lies 0.5 Å off the site, and one O atom has moved 1.0 Å off its site, and two O have formed a bond of 1.44 Å. At a charge of −2, it has 6 O at 2.11 to 2.29 Å, where Al had 6 O at 1.86 to 1.97 Å, and lies 0.3 Å off the site, and one Al atom has moved 0.9 Å towards the defect's site.", "The defect's own relaxation in DD-RSH-CAM gained 0.13 eV at +2, 0.11 eV at +1, 0.04 eV at 0, 0.03 eV at −1 and 0.04 eV at −2. With self-interaction taken out, the study in r²SCAN traps a hole 1.16 eV from the valence-band top, at a charge of +1. Methods can differ by half an eV or more on such a carrier, even on one structure.", "At a charge of +1 the defect can capture an electron from the conduction-band bottom, which frees 8.23 eV. The atoms then move, by 2.2 amu^½ Å in mass-weighted distance, and give 1.92 eV to phonons, so the emission peaks at 6.31 eV. That relaxation includes its change of +0.07 eV from the first supercell to the larger one in r²SCAN, since that cell changed the two charges' energies unequally. Of the first supercell's 1.85 eV, 0.43 eV is the correction for the cell's size, mostly for the ions' polarisation beyond it. The motion and its forces are only those within the cell. By the forces that set off that motion, the phonons' mean energy is 76 meV, and so the Huang–Rhys factor is 25. That makes the band 0.90 eV wide at half its height in the cold, and 0.95 eV at 300 K. The two states' parabolas cross 5.2 eV up, which is the classical barrier to capture without light. Any error in DD-RSH-CAM's gap passes into these energies. Stiff modes rule the phonons' mean energy, so the Huang–Rhys factor is a lower bound. This isn't the light of a transition within Er's own d or f shells, which wasn't calculated. This hybrid's light, as it's calculated here, wasn't checked against measurement.", "In our tests on oxides of Zn, Cd or main-group metals, DD-RSH-CAM's gap was usually wider than the measured one, in nine of them by 0.7 eV on average. So this gap may be too wide, and levels may lie nearer one edge or both than is given.", "The search can miss holes that are trapped on separate anions, and the hybrid was given a further start for them only where its notes say so, on one choice of atoms. So a state with several holes may lie lower than any here, by some tenths of an eV or more, which would move or add levels on the valence band's side.", "This Er has its usual valence at a charge of 0, so at −2 the last electrons may be trapped on the host's atoms beside it.", "This Er has no valence electron left to give once the defect's charge is 0, so at +2 the further holes are on the host's atoms."]}, "run_times": ["HSE06 single point, with a search for lower states, in our DFT code (80 atoms): 145 s on 8 vCPUs (AMD EPYC).", "HSE06 relaxation, with a search for lower states, in our DFT code (80 atoms): 60 s on 8 vCPUs (AMD EPYC).", "HSE06 band edges of the host in our DFT code (10 atoms): 10 s on 16 vCPUs (AMD EPYC).", "HSE06 relaxation of the host's own cell in our DFT code (10 atoms): 27 s on 8 vCPUs (Intel Xeon).", "HSE06 band edges of the host in our DFT code (10 atoms): 23 s on 8 vCPUs (AMD EPYC).", "HSE06 relaxation, with a search for lower states, in our DFT code, 6 runs (80 atoms): 13 to 27 s each on one H200.", "DD-RSH-CAM single point, with a search for lower states, in our DFT code (80 atoms): 190 s on 8 vCPUs (AMD EPYC).", "DD-RSH-CAM relaxation, with a search for lower states, in our DFT code (80 atoms): 142 s on 8 vCPUs (AMD EPYC).", "DD-RSH-CAM band edges of the host in our DFT code (10 atoms): 16 s on 16 vCPUs (AMD EPYC).", "DD-RSH-CAM relaxation of the host's own cell in our DFT code (10 atoms): 128 s on 8 vCPUs (Intel Xeon).", "DD-RSH-CAM band edges of the host in our DFT code (10 atoms): 110 s on 8 vCPUs (Intel Xeon).", "DD-RSH-CAM relaxation, with a search for lower states, in our DFT code, 6 runs (80 atoms): 18 to 51 s each on one H200.", "HSE06 single point, with a search for lower states, in our DFT code (80 atoms): 9 s on one H200.", "DD-RSH-CAM single point, with a search for lower states, in our DFT code (80 atoms): 12 s on one H200.", "HSE06 single point of a reference in our DFT code, 2 runs (1 to 2 atoms): 11 to 30 s each on 8 vCPUs (AMD EPYC).", "r²SCAN single point, with a search for lower states, in our DFT code, 3 runs (80 atoms): 42 to 61 s each on 8 vCPUs (AMD EPYC, Intel Xeon).", "r²SCAN single point of a reference in our DFT code, 2 runs (1 to 2 atoms): 3 to 5 s each on 8 vCPUs (AMD EPYC)."]}